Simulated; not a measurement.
{"formula": "NaLaTc2O8", "space_group": "I-4", "property": "orbital make-up of the electronic states", "method": {"name": "r²SCAN, with Löwdin's projections of the states", "program": "our DFT code", "known_error": "In our tests on 61 crystals, our DFT code and VASP agreed within 0.05 eV on a centre and 1 point on a share nine times in ten, but another choice of orbitals often changes a share by 10 to 60% of itself, and typically moves a centre by 0.1 eV, or by 0.3 for an early metal's d and 0.7 for a metal's p."}, "notes": ["Our DFT code projects the states on free atoms' orbitals, made orthogonal by Löwdin's method, and our own script averages over energy, so counts and shares are approximate.", "A shell's centre is the mean energy of the middle 80% of its filled states, over all its element's atoms, and its marks are the means around their 10% and 90% points. Its count includes its share of the bonds, so a formally empty shell has one too.", "What a shell has below the lowest energy that is counted, as in the 2s bands of N, O and F, is left out, so its count can be short.", "Energies are from the valence-band top, and states are counted down to −12 eV. A shell may have gaps between its marks, so its centre is a mean and needn't be a level. Weight in a distant band can pull a mark far out, and the centre too.", "The shares of the highest filled and the lowest empty state are means over any states that are degenerate with them. Those within 0.3 eV can differ, since a flatter band nearby can outweigh that state.", "The rest of the states lies in shells that aren't named, such as most elements' outer s, or in no orbital, as between the atoms. Most metals' empty p shells aren't projected on, so their neighbours' counts and shares take in part of that weight.", "The d shell of La is wide enough to take in part of the neighbours' states, so its weight in the filled states can be too high.", "The f shell of La is empty in the free atom, so its count is mixed in from other states, and its weight in the filled states depends much on the projection.", "The remaining notes are on the crystal's structure and ground state.", "r²SCAN can choose the wrong magnetic order, or give one to a crystal that really has none."], "caution": "The crystal's structure or ground state is in some doubt; see the notes after the results.", "values": {"filled_shells": {"La 5d": {"electrons_per_atom": 1.1, "centre_eV": -5.54, "lower_mark_eV": -7.3, "upper_mark_eV": -2.9}, "La 4f": {"electrons_per_atom": 0.2, "centre_eV": -4.35, "lower_mark_eV": -6.6, "upper_mark_eV": -1.4}, "Tc 4d": {"electrons_per_atom": 4.4, "centre_eV": -6.42, "lower_mark_eV": -7.4, "upper_mark_eV": -2.0}, "O 2p": {"electrons_per_atom": 4.7, "centre_eV": -4.72, "lower_mark_eV": -7.0, "upper_mark_eV": -3.1}}, "shares_within_0.3_eV_of_the_valence_band_top_percent": {"Tc 4d": 49, "O 2p": 44, "La 5d": 2, "La 4f": 1, "the rest": 4}, "shares_within_0.3_eV_of_the_conduction_band_bottom_percent": {"Tc 4d": 52, "O 2p": 38, "La 5d": 7, "La 4f": 1, "the rest": 3}, "shares_of_the_highest_filled_state_percent": {"Tc 4d": 48, "O 2p": 46, "La 5d": 2, "La 4f": 1, "the rest": 3}, "shares_of_the_lowest_empty_state_percent": {"Tc 4d": 53, "O 2p": 34, "La 5d": 11, "the rest": 2}}, "structure": {"cell": {"a": 5.336, "c": 11.627}, "sites": [["Na", "2a", 0, 0, 0], ["La", "2c", 0, 0.5, 0.25], ["Tc", "2b", 0, 0, 0.5], ["Tc", "2d", 0, 0.5, 0.75], ["O", "8g", 0.1441, 0.2425, 0.4198], ["O", "8g", 0.147, 0.7452, 0.8271]], "relaxed_in": "r²SCAN", "starting_structure": "a calculated one from the Alexandria database"}, "ground_state": {"method": "r²SCAN", "program": "our DFT code", "energy_above_hull_meV_per_atom": 46, "magnetic_order": "ferrimagnetic"}, "notes_on_the_results": {"notes": ["The remaining notes are on the crystal's structure and ground state.", "Its opposed Tc moments are equal, as in an antiferromagnet, and it counts as ferrimagnetic only because no symmetry relates their sites.", "Without a U, the gap in r²SCAN of a compound with moments on an open d shell can be several times too narrow."]}, "run_times": {"this_property": ["Our DFT code, r²SCAN single point with density of states (12 atoms, 6×6×6 k-mesh, 12×12×12 k-mesh for the density of states, spin-polarised): 59 s on 16 vCPUs (Intel Xeon)."]}}